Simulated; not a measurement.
{"formula": "CaFe2Cl8", "space_group": "C2/c", "property": "magnetic ground state among collinear orders", "method": {"name": "r²SCAN+U+rVV10 (U = 2.5 eV on Fe)", "program": "dft", "known_error": "On oxides and halides with a U in our tests, it told rightly whether a magnet has a net moment or is an antiferromagnet in 158 of 184, missed measured ordered moments by 0.3 μB on average, and gave an order to 10 of 11 that really have none. Its competing phases and elements may have used any of our builds. Put on one zero, their energies agreed within 0.13 meV per atom in nine of ten, but about one magnetic run in fifty ended in another state."}, "notes": ["The moments are spins alone, and a site's is that within a sphere whose radius is about 0.4 of its atom's shortest bond.", "A label such as Cl1 counts that element's sites, in the structure's order.", "In our tests on five chlorides and bromides, the gap in r²SCAN with a U was up to 1.5 eV too narrow."], "caution": "Some of these results are doubtful; see the notes after them.", "structure": {"cell": {"a": 17.661, "b": 7.603, "c": 12.302, "beta": 133.27}, "sites": [["Ca", "4e", 0, 0.0363, 0.25], ["Fe", "8f", 0.0953, 0.2711, 0.0364], ["Cl", "8f", 0.0681, 0.2318, 0.682], ["Cl", "8f", 0.098, 0.2791, 0.2206], ["Cl", "8f", 0.1648, 0.5067, 0.0403], ["Cl", "8f", 0.1709, 0.028, 0.0453]], "relaxed_in": "r²SCAN+U+rVV10 (U = 2.5 eV on Fe)", "starting_structure": "a calculated one from the Alexandria database"}, "values": {"magnetic_order": "antiferromagnetic", "kind_of_order_is_decided_in_this_method": true, "net_moment_μB_per_formula_unit": 0.0, "site_moments_μB": {"Fe": [3.87, -3.87], "Cl1": [0.14, -0.14], "Cl2": [0.12, -0.12], "Cl3": [0.19, -0.19], "Cl4": [0.13, -0.13]}, "list_of_orders": [{"order": "the ground state's order (spins opposed in all of the Fe–Fe pairs at 4.49 Å, all at 5.00 Å, none at 5.34 Å and none at 5.71 Å)", "energy_meV_per_magnetic_atom": -5.3}, {"order": "spins opposed in none of the Fe–Fe pairs at 4.49 Å, none at 5.00 Å, all at 5.34 Å and none at 5.71 Å", "energy_meV_per_magnetic_atom": -4.1}, {"order": "spins opposed in all of the Fe–Fe pairs at 4.49 Å, all at 5.00 Å, none at 5.34 Å and all at 5.71 Å", "energy_meV_per_magnetic_atom": -3.5}, {"order": "spins opposed in none of the Fe–Fe pairs at 4.49 Å, all at 5.00 Å, none at 5.34 Å and half at 5.71 Å", "energy_meV_per_magnetic_atom": -2.9}, {"order": "parallel spins", "energy_meV_per_magnetic_atom": 0}]}, "ground_state": {"method": "r²SCAN+U+rVV10", "program": "dft", "energy_above_hull_meV_per_atom": 53}, "notes_on_the_results": {"notes": ["By their coarse meshes of k-points, the list's energies can be several meV off.", "The crystal's relaxation moved far from the starting structure.", "Spins are opposed in all of the Fe–Fe pairs at 4.49 Å and in all at 5.00 Å. The spins form alternating (1 1 −2) layers, 2.1 to 2.4 Å apart.", "This is the lowest state found from 16 collinear starts. The list's distances and energies, per Fe, are from rougher runs with fewer k-points, on the structure relaxed from parallel spins. With the two compared states relaxed and with the full k-points, this state lies 5.3 meV per Fe below parallel spins. The list leaves out further states, from −2.8 up."]}}